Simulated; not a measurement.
{"formula": "Cr2Ti3Nb(PO4)6", "space_group": "P1", "property": "band gap", "method": {"name": "HSE06, without phonons or spin–orbit coupling", "program": "dft", "known_error": "In our tests on 44 magnetic insulators of 3d metals, HSE06 missed the measured gap, mostly an edge of absorption, by 0.7 eV on average, and was usually too wide."}, "notes": ["Whether the gap is direct is judged in the zone of the magnetic cell, which is twice as large as the crystal's primitive cell and folds its bands.", "HSE06 can hold up moments and open a false gap in a compound that is really a metal, as many with one d electron or a mixed valence are.", "The remaining notes are on the crystal's structure and ground state.", "r²SCAN+U can choose the wrong magnetic order, or give one to a crystal that really has none.", "With a U, an order of the d orbitals can distort a crystal far more than it really does."], "caution": "The crystal's structure or ground state is in some doubt; see the notes after the results.", "values": {"band_gap_eV": 1.36, "gap_type": "direct", "least_direct_gap_eV": 1.36, "sizes_of_the_largest_moments_within_atomic_spheres_μB": {"Cr": 3.25, "Ti": 0.7}}, "structure": {"cell": {"a": 8.477, "b": 8.494, "c": 8.724, "alpha": 118.39, "beta": 91.78, "gamma": 118.54}, "sites": [["Cr", "1a", 0, 0, 0], ["Cr", "1a", 0.4984, 0.0053, 0.509], ["Ti", "1a", 0.1442, 0.7123, 0.8586], ["Ti", "1a", 0.3556, 0.2862, 0.6426], ["Ti", "1a", 0.8619, 0.2856, 0.1423], ["Nb", "1a", 0.646, 0.7093, 0.3548], ["P", "1a", 0.0518, 0.7917, 0.2478], ["P", "1a", 0.2551, 0.5136, 0.4646], ["P", "1a", 0.4501, 0.2036, 0.961], ["P", "1a", 0.5522, 0.7884, 0.0328], ["P", "1a", 0.7532, 0.4785, 0.5363], ["P", "1a", 0.956, 0.2035, 0.7486], ["O", "1a", 0.0083, 0.5714, 0.1792], ["O", "1a", 0.0518, 0.8313, 0.0933], ["O", "1a", 0.0988, 0.3441, 0.2753], ["O", "1a", 0.1056, 0.1733, 0.6762], ["O", "1a", 0.2026, 0.6363, 0.6206], ["O", "1a", 0.2422, 0.9646, 0.4089], ["O", "1a", 0.2558, 0.0399, 0.9535], ["O", "1a", 0.3311, 0.401, 0.5011], ["O", "1a", 0.3943, 0.8203, 0.0081], ["O", "1a", 0.4168, 0.6912, 0.4395], ["O", "1a", 0.4338, 0.1821, 0.777], ["O", "1a", 0.5026, 0.4307, 0.1236], ["O", "1a", 0.5093, 0.5723, 0.883], ["O", "1a", 0.5784, 0.8166, 0.2248], ["O", "1a", 0.5911, 0.3071, 0.5561], ["O", "1a", 0.6077, 0.1793, 0.0034], ["O", "1a", 0.6831, 0.5949, 0.486], ["O", "1a", 0.7483, 0.9655, 0.0531], ["O", "1a", 0.7562, 0.0226, 0.5861], ["O", "1a", 0.8125, 0.367, 0.3814], ["O", "1a", 0.8896, 0.807, 0.3205], ["O", "1a", 0.9093, 0.6606, 0.7232], ["O", "1a", 0.9428, 0.1655, 0.9059], ["O", "1a", 0.9866, 0.4167, 0.8071]], "relaxed_in": "r²SCAN+U (U = 1 eV on Cr and 1.4 eV on Ti)", "starting_structure": "a calculated one from the Materials Project"}, "ground_state": {"method": "r²SCAN+U", "program": "dft", "energy_above_hull_meV_per_atom": 46, "band_gap_eV": 0.66, "magnetic_order": "antiferromagnetic", "kind_of_order_is_decided_in_this_method": false}, "notes_on_the_results": {"notes": ["The remaining notes are on the crystal's structure and ground state.", "The crystal's relaxation began in space group R3 with 36 atoms in the primitive cell, and didn't keep that symmetry.", "The magnetic order is undecided, since the lowest states are too close to rank with confidence.", "The gap depends on the order: in r²SCAN+U and on the same k-points, another state, with a net moment of 1.0 μB per formula unit, has a gap that is 0.06 eV wider."]}, "run_times": {"this_property": ["HSE06 single point with band energies (72 atoms, 4 k-points, bands at 4 k-points, spin-polarised): 1.9 min on 32 vCPUs (AMD EPYC)."]}}